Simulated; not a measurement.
{"formula": "SrMg3SiN4", "space_group": "I4_1/a", "property": "the gap in a hybrid that is tuned to an exact condition in this crystal", "method": {"name": "an optimally tuned hybrid, starting from the crystal as relaxed in r²SCAN", "program": "Our DFT code; Quantum ESPRESSO 7.5 and the patched development version 8.0dev_s227 for the tuning; Wannier90 4.0.3", "run_in": "an optimally tuned hybrid with spin–orbit coupling", "in_general": "It is a PBE-based variant of Wing et al.'s hybrid (arXiv:2012.03278). Exact exchange has a share 1/ε∞ at long range. At short range it is tuned until removing an electron from a valence Wannier function costs its level's depth. Elements beyond Ni bring spin–orbit coupling. On 16 simple solids' measured cells, ours missed measured gaps by 0.13 eV on average, 0.4 at worst, allowing for omitted zero-point motion. Quantum ESPRESSO gives the energies, Wannier90 the function, pydefect the images' term and our DFT code the bands. Our own scripts find the share and the function's level and spread, and take spin–orbit coupling and off-mesh edges from a simpler hybrid.", "caveats": ["With r²SCAN's permittivity in place of a hybrid's, this version's gaps lay 0.1 eV under the published method's on average in 16 solids, and 0.3 eV under at most."]}, "notes": ["The crystal as relaxed in r²SCAN was calculated, with no atom moved, in a hybrid based on PBE whose share of exact exchange changes smoothly with the distance between electrons, from one value to another, and is half-way at 1.3 Å. That distance, set by a range parameter of 0.2 per bohr, is held fixed. Quantum ESPRESSO and Wannier90 tuned the share, and our DFT code gave the bands.", "The share at short range was tuned on a Wannier function of the topmost isolated valence bands (11 per formula unit), the one whose mean level was highest in a first trial. Its centre is at N, and its spread is 1.96 Å²."], "values": {"band_gap_by_the_optimally_tuned_hybrid_in_eV": 4.29, "excess_of_the_least_direct_gap_over_the_band_gap_by_the_optimally_tuned_hybrid_in_eV": 0.35, "tuned_share_of_exact_exchange_at_short_range_in_%": 24.1, "spread_of_the_Wannier_function_that_it's_tuned_on_in_Å²": 1.96}, "structure": {"origin_choice": 2, "cell": {"a": 11.519, "c": 13.543}, "sites": [["Sr", "16f", 0.2393, 0.0113, 0.3248], ["Mg", "16f", 0.0032, 0.3898, 0.8204], ["Mg", "16f", 0.0213, 0.4104, 0.5604], ["Mg", "16f", 0.0264, 0.4044, 0.0621], ["Si", "16f", 0.0358, 0.427, 0.3064], ["N", "16f", 0.0436, 0.096, 0.4171], ["N", "16f", 0.0531, 0.0767, 0.2001], ["N", "16f", 0.0804, 0.0749, 0.6856], ["N", "16f", 0.0934, 0.086, 0.9485]], "relaxed_in": "r²SCAN", "starting_structure": "a measured one from the Crystallography Open Database"}, "notes_on_the_results": {"notes": ["At long range the share is 21.5%, the inverse of the electronic permittivity, which by perturbation theory in r²SCAN is 4.66, the mean of the principal values 4.49, 4.75 and 4.75.", "In exact theory, taking an electron out of the highest filled level costs just that level's depth. A solid's bands are too spread out to show whether a hybrid obeys this, so it is asked of the function. In a cell of 72 atoms, with 0.46 eV added for the hole's periodic images, taking the electron out cost 0.03 eV more than the depth at a share of 23%, and 0.14 eV less than the depth at a share of 29%. A straight line through those gives the tuned share, 24.1%. An error of a tenth in the images' term would move that by 1.6 points.", "Band gap in the tuned hybrid, with spin–orbit coupling: 4.29 eV, indirect, from a point near k = (0, 0, 0.92) to Γ. The least direct gap is 4.64 eV, at a point near k = (0, 0, 0.17). Without the coupling the band gap is the same. The change that the coupling makes was found on a coarser k-mesh. Here k is in the reciprocal axes of the conventional cell."]}, "run_times": {"this_calculation": ["Our DFT code, r²SCAN DFPT permittivity and Born charges with their ground state (72 atoms, 16 k-points, further k-points of its own for the field's response): 1.7 min on 16 vCPUs (AMD EPYC).", "pydefect, image-charge correction: 3 s on 4 vCPUs (AMD EPYC).", "Our DFT code, PBE-based global hybrid single point with band energies, 2 runs (72 atoms): 6.0 min (2×2×2 k-mesh, bands at 3 k-points) and 6.2 min (4 k-points, bands at 4 k-points) on 32 vCPUs (AMD EPYC).", "Our DFT code, range-separated hybrid single point (72 atoms, 2×2×2 k-mesh): 3.9 min on 32 vCPUs (AMD EPYC).", "Our DFT code, range-separated hybrid single point (72 atoms, 4 k-points): 2.2 min on 16 vCPUs (AMD EPYC).", "Our DFT code, r²SCAN+SOC single point with band energies (72 atoms, 2×2×2 k-mesh, with a search for the band edges over many further k-points): 54 s on 16 vCPUs (AMD EPYC).", "Our DFT code, PBE-based global hybrid+SOC single point with band energies (72 atoms, 4 k-points, bands at 3 k-points): 23 min on 32 vCPUs (AMD EPYC)."]}}